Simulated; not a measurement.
{"formula": "BaPdPtAu3", "space_group": "P-6m2", "property": "Mössbauer parameters", "of": {"nucleus": "197Au"}, "method": {"name": "r²SCAN", "program": "dft", "known_error": "Those of linear gold(I) were 11 to 38% too small, and those of square-planar gold(III) up to 1.9 mm/s off, most of all where the measured one is near zero."}, "notes": ["Spin–orbit coupling is left out, which can move the gradients at and beside Pt and Au. In our tests it moved some heavy elements' by next to nothing, and Bi's in Bi₂Se₃ by over half."], "structure": {"cell": {"a": 5.684, "c": 4.485}, "sites": [["Ba", "1a", 0, 0, 0], ["Pd", "1c", "1/3", "2/3", 0], ["Pt", "1e", "2/3", "1/3", 0], ["Au", "3k", 0.4997, 0.5003, 0.5]], "relaxed_in": "r²SCAN", "starting_structure": "a calculated one from the Open Quantum Materials Database"}, "values": {"sites": {"Au": {"isomer_shift_mm_per_s": null, "quadrupole_splitting_mm_per_s": 3.16, "Vzz_1e21_V_per_m2": 28.5, "asymmetry": 0.53, "Vzz_axis": "at right angles to c"}}}, "ground_state": {"method": "r²SCAN", "program": "dft", "energy_above_hull_meV_per_atom": 27, "magnetic_order": "none"}, "notes_on_the_results": {"notes": ["The parameters are for atoms at rest. Velocities are for the γ ray of 77.3 keV. The splitting has the sign of eQVzz, for the ground level's tabulated quadrupole moment Q of +547 mb (Stone, IAEA, INDC(NDS)-0833, 2021).", "At Au the isomer shift comes out as +1.88 mm/s.", "By Löwdin's projections in the DFT code, Au's d orbitals hold 9.69 electrons, and dxy + dx²−y² − (dxz + dyz)/2 − dz² is −0.03, with z along the axis of Vzz. These counts move charge from anions to cations, so they compare only between sites with like neighbours, and to about 0.03 electron. A positive imbalance makes Vzz more positive, but uneven p orbitals, which aren't counted, often outweigh it.", "The isomer shift is against a source in Pt, from the density at the nucleus by a straight line that is fitted to the measured shifts of 12 sites. It misses those by nearly a fifth of their range, so the shift isn't given as a value."]}, "run_times": {"this_property": ["r²SCAN single point with electric field gradients (6 atoms, 4,050 k-points): 2.3 min on 4 vCPUs (Intel Xeon).", "r²SCAN single point with electric field gradients on a coarser k-mesh as a check (6 atoms, 1,694 k-points): 20 s on 4 vCPUs (Intel Xeon).", "r²SCAN single point (6 atoms, 891 k-points): 20 s on 4 vCPUs (AMD EPYC).", "Together these used 12 vCPU-minutes."]}}